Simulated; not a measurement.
{"property": "XPS core-level shifts at a defect", "host": "wurtzite GaN", "formula": "GaN", "space_group": "P6_3mc", "defect": "Pb on a site of Ga", "symbol": "Pb_Ga(+1)", "charge": 1, "series": ["Core-level shifts of the host's atoms around a guest on a site of Ga in wurtzite GaN"], "method": "Every value is calculated by DFT, and not measured, in the plane-wave PAW program VASP 6.6.1. The cell has 156 sites, on a lattice from r²SCAN in our DFT code, with one mean-value k-point, a cutoff of 410 eV, a finer grid for the density than usual and the PAW files Ga_d_GW, N and Pb_d. The start is the lowest state of this charge in an earlier search of many sites, shapes and spins, in r²SCAN and HSE06. Its relaxation is in the meta-GGA r²SCAN, as a closed shell. That state's bonds, charges and core levels are used to choose at most three atoms, within 5.5 Å of the defect. On that structure, r²SCAN, the screened hybrid HSE06 and the GGA PBEsol give each one's binding energy as the difference of two total energies (ΔSCF), without and with a whole core hole. Its electron leaves the cell, the valence electrons relax, and the atoms and the other core electrons are held. The hole has no spin, and there is no spin–orbit coupling. Such an energy holds a constant of the PAW file, so only its shift is given, from a reference in the same supercell. Our own code aligns each cell with the perfect one by its far atoms' core levels, and takes out the potential of a charged defect's images, as Kumagai and Oba's point charges (Phys. Rev. B 89, 195205) in the crystal's calculated static permittivity. Bader charges are from critic2, with the smooth valence density summed in the whole density's basins, so they can differ from all-electron ones. The warm-ups start from neutral atoms' density, which in a charged cell draws a harmless warning from VASP's mixer (BRMIX).", "definitions": "A positive shift is to a higher binding energy. It's that between two peaks of one sample, with one Fermi level, in the limit of few defects. A defect that moves the Fermi level also moves all the peaks together, which isn't counted. A charged defect's own potential is counted, with no screening by free carriers or by a nearby defect of the other sign. The initial-state part is from the Kohn–Sham core level in the ground state, and the screening part is the rest, which is negative where the electrons screen the hole better than at the reference. The final state is the one that an SCF with a closed shell reached, and there are no satellites, widths or intensities. Few atoms lie beside a dilute defect, so a shift doesn't show that its peak could be seen. A small v is a vacancy.", "lab_check": "This method missed its lab check, whose mark was a mean miss of 25%. On 36 shifts of a host's atom with one or two known bonds changed, r²SCAN's mean miss was 0.63 eV, or 56% of the measured shifts' mean size (59% in HSE06 and 52% in PBEsol). Of the 34 that were measured at 0.3 eV or more, it gave 33 the right sign and 1 almost no shift, but it gave the smaller shift of Si–H in silicon the wrong sign. All are lines of O, C, Si, Ge or As, so no metal's line was checked, and none was measured at a lone defect in a bulk crystal. They are of the same bond at a surface, at an interface or in a film, where its strain, screening and charge differ. Our shift was too large in 13 of the 14 where our defect was charged (mostly O–H), and too small in 15 of the 22 where it was neutral. On 6 shifts between two forms of a guest, mostly in heavily doped or implanted samples, r²SCAN's mean miss was 2.55 eV (89%), with every sign right. Most of that miss is from two shifts in SiO₂ between forms of opposite charge, which it made about 2.5 times too large.", "known_error": "In our tests in r²SCAN, a cell about twice as large moved 35 shifts at 16 charged defects by a mean 0.02 eV (1.5% of their mean size) and at most 0.08, and 12 shifts at 6 neutral ones by a mean 0.04 eV (6%) and at most 0.15, at a deep defect in silicon. A cutoff of 600 eV with harder PAW files for the light elements moved 20 shifts by a mean 0.01 eV (0.7%). Like atoms' core levels in the perfect cells differ by up to 0.04 eV, and mostly by under 0.01, so a shift of under 0.1 eV means little. Searching 47 defects again, with three times the random moves, found a state that was over 0.1 eV lower at 5 of their 154 stable charges (3%), all in oxides.", "notes": ["Pb's own line isn't given, as this defect is the reference for Pb's other forms in this crystal."], "lines": [{"line": "N 1s", "atom": "N5", "which": "the N whose bonds the defect changes most, or one of several such, which is on or near a site of its own, 2.1 Å from the nearest part of the defect", "neighbours_in_r²SCAN": "3 Ga at 1.96 Å and 1 Pb at 2.14 Å", "Bader_charge_in_r²SCAN_e": -1.5, "against": "the line of N in the perfect crystal", "shift_eV": {"r²SCAN": 0.61, "HSE06": 0.67, "PBEsol": 0.59}, "agreement_between_methods": "The three methods agree on the sign. They span 0.08 eV, or 13% of their mean size.", "parts_in_r²SCAN_eV": {"initial_state": 0.89, "screening": -0.28}, "alignment_and_images_included_in_r²SCAN_eV": 0.42, "reference_sites_in_r²SCAN": [{"neighbours": "4 Ga at 1.95 Å", "Bader_charge_e": -1.61}]}, {"line": "Ga 2p", "atom": "Ga15", "which": "of the Ga at and around the defect, the one with the largest initial-state shift, which is on or near a site of its own, 3.3 Å from the nearest part of the defect", "neighbours_in_r²SCAN": "4 N at 1.93 to 1.96 Å", "Bader_charge_in_r²SCAN_e": 1.62, "against": "the line of Ga in the perfect crystal", "shift_eV": {"r²SCAN": 0.43, "HSE06": 0.44, "PBEsol": 0.42}, "agreement_between_methods": "The three methods agree on the sign. They span 0.02 eV, or 5% of their mean size.", "parts_in_r²SCAN_eV": {"initial_state": 0.45, "screening": -0.02}, "alignment_and_images_included_in_r²SCAN_eV": 0.41, "reference_sites_in_r²SCAN": [{"neighbours": "4 N at 1.95 Å", "Bader_charge_e": 1.61}]}], "structure_in_r²SCAN": {"shape": "One Pb lies on a 4-fold site of Ga, with 4 N at 2.13 to 2.14 Å.", "largest_force_eV_per_Å": 0.02, "triplet_above_the_closed_shell_at_this_structure_and_k_point_eV": 2.68, "nearest_and_most_shifted_atoms": {"columns": "atom, x, y and z (Å from the defect's middle), Bader charge (e), and initial-state shift (eV; Ga 2p and N 1s) from its own site in the perfect crystal, or for one of the defect's own atoms from its reference", "rows": ["Pb1 0.000 0.000 0.000 +1.57 –", "N2 -1.745 -1.005 -0.694 -1.49 +0.87", "N3 1.746 -1.005 -0.693 -1.49 +0.87", "N4 0.001 2.016 -0.692 -1.49 +0.87", "N5 -0.001 -0.001 2.140 -1.50 +0.89", "N6 0.001 0.001 -3.191 -1.62 +0.55", "Ga7 0.001 1.879 -2.651 +1.62 +0.44", "Ga8 1.628 -0.939 -2.652 +1.62 +0.44", "Ga9 -1.627 -0.938 -2.653 +1.62 +0.44", "Ga10 1.623 -2.821 0.015 +1.62 +0.43", "Ga11 1.636 2.815 0.016 +1.62 +0.43", "Ga12 -1.625 -2.822 0.014 +1.62 +0.43", "Ga13 -1.633 2.817 0.014 +1.62 +0.44", "Ga14 -0.001 1.887 2.656 +1.62 +0.45", "Ga15 1.637 -0.942 2.656 +1.62 +0.45", "Ga16 3.260 0.005 0.016 +1.62 +0.43", "Ga17 -1.639 -0.944 2.655 +1.62 +0.45"]}, "primitive_cell_Å": ["3.1839 0.0000 0.0000", "-1.5920 2.7574 0.0000", "0.0000 0.0000 5.1846"], "supercell_matrix": [[3, -1, 1], [-2, -3, 2], [1, -2, -2]], "nearest_image_Å": 12.6}, "run_times": ["r²SCAN relaxation in VASP, with core levels and a triplet's single point (156 atoms): 897 s on 16 vCPUs (AMD EPYC).", "r²SCAN relaxation of the perfect cell in VASP, with core levels (156 atoms): 701 s on 16 vCPUs (AMD EPYC).", "r²SCAN single point in VASP, and its Bader charges in critic2, 2 runs (156 atoms): 605 to 651 s each on 16 vCPUs (AMD EPYC, Intel Xeon).", "r²SCAN single points without a core hole and with each, in VASP, from a semilocal warm-up, 3 runs (156 atoms): 970 to 1,446 s each on 16 vCPUs (AMD EPYC, Intel Xeon).", "HSE06 single point without a core hole, in VASP, from a semilocal warm-up, 2 runs (156 atoms): 2,110 to 3,015 s each on 16 vCPUs (AMD EPYC).", "HSE06 single point with a core hole, in VASP, from a semilocal warm-up, 4 runs (156 atoms): 1,786 to 2,950 s each on 16 vCPUs (AMD EPYC, Intel Xeon).", "PBEsol single points without a core hole and with each, in VASP, from a semilocal warm-up, 3 runs (156 atoms): 486 to 920 s each on 16 vCPUs (AMD EPYC).", "PBEsol single point without a core hole, in VASP, from a semilocal warm-up (156 atoms): 181 s on 16 vCPUs (Intel Xeon)."]}